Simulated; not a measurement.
{"formula": "Ca2RuO4", "space_group": "Pbca", "property": "lattice thermal conductivity", "of": {"temperature_K": 600}, "method": {"name": "the phonons' Boltzmann equation with three-phonon, four-phonon and isotope scattering but none by spins, and wave-like tunnelling between branches, on forces from r²SCAN", "program": "The DFT code, phono3py 4.13 and FourPhonon 1.3, with our own scripts for the force constants", "known_error": "In our test of r²SCAN near 300 K on 7 crystals with such strongly damped phonons, it was typically a factor of 1.4 from the measured value, and mostly too low. None of those was a metal or a magnet, or held hydrogen."}, "notes": ["The conductivity is a mean over directions, for the perfect lattice as it is at 0 K, whether or not that survives to this temperature.", "The force constants were fitted to the forces in 50 randomly displaced supercells, with Born charges found by perturbation theory with PBEsol+U, on the crystal as relaxed in that.", "The forces are those of the antiferromagnetic state that was calculated, at 0 K. Heat that the spins carry is left out, and so is their scattering of phonons. That scattering would lower the lattice's part, above all where the spins are disordered. In our test at 300 K, MnF₂, MnO and MnTe, and NiO and Fe₂O₃ with a U, came out at 0.7 to 1.4 times their measured conductivities, but Cr₂O₃ at 3.4 times.", "The strongest bonds set the cubic forces' share, which says little of a loosely held atom.", "The carriers' medians are weighted by the heat that each mode carries, and that of the free path needn't be the product of the other two. These medians follow whichever modes still carry the heat, so more scattering can raise them.", "Branches are counted from the lowest at each wavevector.", "The phonons' mesh has 189 wavevectors, and a listed mode's share of the heat is that of all its equivalent wavevectors together. The modes nearest Γ also stand for the longer waves that the mesh misses, so their shares, and those of the lowest frequencies, depend on the mesh.", "Tunnelling between branches is in the conductivity, and is left out of the shares of the heat and of the medians. Tunnelling isn't calculated again for any figure in grains, with one isotope or without four-phonon scattering.", "The grains' walls are taken to scatter every phonon.", "The heat capacity and the diffusivity too are the vibrations' alone.", "Wavevectors q are in the reciprocal axes of the conventional cell.", "The remaining notes are on the crystal's structure and ground state.", "r²SCAN can choose the wrong magnetic order, or give one to a crystal that really has none."], "caution": "Some of these results are doubtful; see the notes after them.", "values": {"conductivity_W_per_m_K": 3.5, "conductivity_by_axis_W_per_m_K": {"a": 3.5, "b": 3.4, "c": 3.5}, "isotopically_pure_conductivity_W_per_m_K": 3.5, "conductivity_in_100_nm_grains_W_per_m_K": 2.9, "lattice_thermal_diffusivity_mm2_per_s": 1.1, "isochoric_heat_capacity_MJ_per_m3_K": 3.05, "heat_carriers": {"median_free_path_nm": 14, "median_speed_km_per_s": 3.3, "median_lifetime_ps": 3.6, "percent_of_heat_capacity_that_carries_half_the_heat": 0.79}, "frequency_below_which_heat_is_carried_cm-1": {"50%": 75, "90%": 232}, "percent_of_heat_by_frequency_cm-1": {"0 to 50": 29, "50 to 100": 40, "100 to 150": 9, "150 to 200": 7, "200 to 250": 5, "250 to 300": 3, "300 to 350": 1, "over 350": 5}, "percent_of_heat_by_branch": {"1": 20, "2": 21, "3": 12, "4": 8, "5": 12, "6": 2, "7 to 84": 26}, "modes_that_carry_the_most_heat": [{"branch": 5, "at": "q = (1/9, 1/7, 1/3)", "equivalent_wavevectors": 8, "frequency_cm-1": 98, "speed_km_per_s": 6.0, "lifetime_ps": 3.6, "percent_of_heat": 3.4}, {"branch": 1, "at": "q = (1/9, 0, 0)", "equivalent_wavevectors": 2, "frequency_cm-1": 26, "speed_km_per_s": 3.8, "lifetime_ps": 36, "percent_of_heat": 3.2}, {"branch": 2, "at": "q = (0, 0, 1/3)", "equivalent_wavevectors": 2, "frequency_cm-1": 36, "speed_km_per_s": 3.7, "lifetime_ps": 21, "percent_of_heat": 3.0}, {"branch": 5, "at": "q = (1/9, 0, 1/3)", "equivalent_wavevectors": 4, "frequency_cm-1": 81, "speed_km_per_s": 6.3, "lifetime_ps": 4.6, "percent_of_heat": 2.8}, {"branch": 2, "at": "q = (1/9, 1/7, 0)", "equivalent_wavevectors": 4, "frequency_cm-1": 39, "speed_km_per_s": 3.7, "lifetime_ps": 15, "percent_of_heat": 2.7}, {"branch": 1, "at": "q = (0, 0, 1/3)", "equivalent_wavevectors": 2, "frequency_cm-1": 32, "speed_km_per_s": 3.3, "lifetime_ps": 23, "percent_of_heat": 2.6}, {"branch": 3, "at": "q = (1/9, 1/7, 0)", "equivalent_wavevectors": 4, "frequency_cm-1": 72, "speed_km_per_s": 6.1, "lifetime_ps": 5.2, "percent_of_heat": 2.5}, {"branch": 3, "at": "q = (1/9, 0, 0)", "equivalent_wavevectors": 2, "frequency_cm-1": 39, "speed_km_per_s": 5.5, "lifetime_ps": 13, "percent_of_heat": 2.4}], "heat_capacity_weighted_anharmonic_linewidth_percent_of_frequency": 4.2, "cubic_forces_at_classical_thermal_displacements_percent_of_harmonic": 24, "four_phonon_percent_of_heat_carrying_phonons_scattering": 9, "tunnelling_percent_of_conductivity": 20}, "structure": {"cell": {"a": 5.355, "b": 5.73, "c": 11.631}, "sites": [["Ca", "8c", -0.0004, 0.0677, 0.3532], ["Ru", "4a", 0, 0, 0], ["O", "8c", 0.0754, 0.0247, 0.8357], ["O", "8c", 0.1897, 0.1965, 0.5295]], "relaxed_in": "r²SCAN", "starting_structure": "a measured one from the Crystallography Open Database"}, "measured": ["The measured thermal conductivity of the lattice is 1.8 W/(m K), along c, at room temperature, by time-domain thermoreflectance, on a single crystal (Kawasaki et al., Journal of the Physical Society of Japan, 2021). In this crystal's measurements the axes have been renamed where needed, so that a, b and c should be those of about 5.39, 5.60 and 11.77 Å. The papers and the calculated cell may name them otherwise.", "Defects scatter too, so a real sample's value tends to lie below a perfect crystal's."], "ground_state": {"method": "r²SCAN", "program": "dft", "energy_above_hull_meV_per_atom": 21, "magnetic_order": "antiferromagnetic"}, "notes_on_the_results": {"notes": ["The conductivity would be 8% higher without four-phonon scattering, and unchanged in the relaxation-time approximation.", "Our own correction for the longest sound waves, which phono3py's mesh samples poorly, gives 13% of the conductivity.", "At 600 K its phonons are strongly damped. Heat then also shifts their frequencies, which is left out, and can change the value by a third or more.", "A separate calculation of its harmonic spectrum, by frozen waves, found no imaginary mode at its own wavevectors.", "The remaining notes are on the crystal's structure and ground state.", "Without a U, the gap in r²SCAN of a compound with moments on an open d shell can be several times too narrow.", "The ground state leaves out spin–orbit coupling, which is strong on Ru, and can change or remove the moments, and with them the order and any gap."]}, "run_times": {"this_property": ["Drawing of randomly displaced supercells: 3 s on 4 vCPUs (AMD EPYC).", "r²SCAN single point, 54 runs (spin-polarised): from 53 s (84 atoms, 12 k-points) to 5.6 min (140 atoms, 16 k-points) on 16 vCPUs, summing to 1.9 h.", "PBEsol+U single point, 2 runs (28 atoms, 24 k-points, spin-polarised): 22 to 25 s each on 4 vCPUs (AMD EPYC).", "PBEsol+U single point (28 atoms, 120 k-points, spin-polarised): 24 s on 16 vCPUs (AMD EPYC).", "PBEsol+U search for the lowest filling of the orbitals (28 atoms, 8 k-points, spin-polarised, light settings): 90 s on 4 vCPUs (AMD EPYC).", "PBEsol+U relaxation (28 atoms, 24 k-points, spin-polarised, 6 steps): 18 s on 16 vCPUs (AMD EPYC).", "PBEsol+U single point with band energies, 3 runs (28 atoms, 120 k-points, spin-polarised): from 22 s (bands at 17 k-points) to 37 s (bands at 72 k-points) on 16 vCPUs (AMD EPYC), summing to 89 s.", "PBEsol+U DFPT permittivity and Born charges with their ground state (28 atoms, 64 k-points, 64-point k-mesh for the field's response in a reduced basis, spin-polarised): 7.8 min on 16 vCPUs (AMD EPYC).", "phono3py and FourPhonon, phonon Boltzmann transport with three-phonon scattering and randomly sampled four-phonon processes, after a fit of force constants to given forces (28 atoms, 189 three-phonon q-points): 4.6 min on 16 vCPUs (AMD EPYC).", "Together these used 35 vCPU-hours."]}}